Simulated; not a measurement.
{"formula": "Mg(ClO4)2·2H2O", "space_group": "C2/m", "property": "surface energy and band edges", "of": {"face": "(0 0 1)", "termination": "O, with Cl at 1.33 Å beneath it as cut"}, "method": {"name": "r²SCAN+rVV10 on a slab, with HSE06 for the band edges that are marked so", "program": "dft", "known_error": "In our tests on ten faces, ionisation energies were on average 0.4 eV off in HSE06 and 0.8 in r²SCAN, and up to 1.1 and 1.7 too low (MgO), and seven faces' affinities 0.3 and 0.4 eV off on average, and up to 0.9 and 1.2; the surface energy is untested."}, "notes": ["The band edges are the crystal's own, and leave out the face's states in the gap.", "Layers, chains or molecules can stay where the learned potential left them, with forces under the limit, so the outer atoms' moves are unsure.", "The cut isn't flat, but goes round some atoms.", "The cut breaks no bond between nearest neighbours.", "The slab is bare and stoichiometric. A learned potential (PET-OMat) chose its cut and starting positions, from which r²SCAN+rVV10 relaxed it, with its middle held. A reconstruction may have been missed.", "The remaining notes are on the crystal's structure and ground state.", "The gap in r²SCAN+rVV10 is typically 20 to 30% too narrow, by our tests."], "caution": "Some of these results are doubtful; see the notes after them.", "values": {"surface_energy_J_per_m2": null, "ionisation_energy_eV": 9.35, "electron_affinity_eV": 2.9, "ionisation_energy_hse06_eV": 10.29, "electron_affinity_hse06_eV": 2.46, "gap_at_face_eV": 5.96, "filled_surface_states_above_valence_top_eV": 0.49, "tensile_surface_stress_averaged_over_directions_N_per_m": -0.2, "outer_atoms_move_out_from_slab_middle_A": {"O": -0.22}}, "structure": {"cell": {"a": 13.952, "b": 5.232, "c": 5.235, "beta": 108.27}, "sites": [["Mg", "2a", 0, 0, 0], ["H", "8j", 0.1539, 0.1484, 0.8249], ["Cl", "4i", 0.3754, 0, 0.6743], ["O", "4i", 0.1207, 0, 0.8675], ["O", "4i", 0.3244, 0, 0.8736], ["O", "4i", 0.3062, 0, 0.4061], ["O", "8j", 0.0598, 0.2756, 0.2922]], "relaxed_in": "r²SCAN+rVV10", "starting_structure": "a calculated one from the Materials Project", "slab": {"atoms": 85, "thickness_A": 24.9, "surface_cell": {"a": 5.23, "b": 7.45, "gamma": 69.4}}}, "ground_state": {"method": "r²SCAN+rVV10", "program": "dft", "energy_above_hull_meV_per_atom": 47, "magnetic_order": "none"}, "notes_on_the_results": {"notes": ["Relaxed in a learned potential, the crystal would itself distort in this face's cell. That may have lowered the surface energy by up to 0.03 J/m², so it isn't given as a value. The slab's free planes may have distorted too, so its other values are less sure.", "The gap is wider than any in our tests, so the band edges may be off by more than in those."]}, "run_times": {"this_property": ["The learned potential PET-OMat, first guess at the structure, which DFT may not use (17 atoms): 9 s on 4 vCPUs (Intel Xeon).", "The learned potential PET-OMat, screening and relaxations of candidate slabs, 3 runs (at most 128 atoms): from 3.5 min (1 face) to 8.6 min (14 faces) on 16 vCPUs, summing to 16 min.", "r²SCAN+rVV10 relaxation in a fixed cell, 6 runs (16 k-points, cell with vacuum): from 18 s (85 atoms, 3 steps) to 39 s (51 atoms, 9 steps) on 16 vCPUs, summing to 2.4 min.", "r²SCAN+rVV10 single point, 8 runs (cell with vacuum): from 7 s (34 atoms, 16 k-points) to 46 s (51 atoms, 16 k-points) on 16 vCPUs, summing to 2.1 min.", "r²SCAN+rVV10 single point, 4 runs: from 10 s (17 atoms, 4×4×4 k-mesh) to 17 s (34 atoms, 9 k-points, cell with vacuum) on 4 vCPUs (Intel Xeon), summing to 54 s.", "r²SCAN+rVV10 single point with band energies, 3 runs (16 k-points, cell with vacuum): from 19 s (51 atoms, bands at 28 k-points) to 69 s (85 atoms, bands at 26 k-points) on 16 vCPUs, summing to 2.0 min.", "r²SCAN+rVV10 single point with band energies, 2 runs (17 atoms, bands at 1 k-point): 8 s (32 k-points) and 9 s (48 k-points) on 4 vCPUs (Intel Xeon).", "HSE06 single point with band energies (17 atoms, 32 k-points, bands at 2 k-points): 17 s on 16 vCPUs (Intel Xeon).", "HSE06 single point, 3 runs (9 k-points, cell with vacuum): from 18 s (34 atoms) to 36 s (51 atoms) on 16 vCPUs (AMD EPYC), summing to 85 s.", "Together these used 6.4 vCPU-hours.", "These runs were for 3 cuts of its faces together."]}}